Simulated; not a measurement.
{"series": "Ru(Me-amd)(CO)* → Ru(Me-amd)* + CO* (Me-amd is N,N'-dimethylacetamidinate, C4H9N2), on the clean faces of conductors", "what_changes": "the face", "about": "These values are gathered from the members' own records, and the series may have further members that aren't given here. A pair of members is compared in the methods that have both. The methods disagree on it if two put it in opposite orders, each by more than any stated margin, and it's otherwise too close to tell if one is within that margin. Signs are counted likewise. A percentage is null where the mean size is within the margin. Agreement between methods doesn't show that they're right.", "quantities": [{"quantity": "the reaction's energy, in eV", "methods_and_checks": ["Plane-wave PAW DFT. rev-vdW-DF2 made the structures and vibrations, from starts that learned potentials proposed, and r²SCAN+rVV10, optB88-vdW and RPBE are single points on those structures. optB88-vdW is close kin to rev-vdW-DF2, so their agreement shows little, and RPBE has no dispersion, so it binds large fragments too weakly. A star marks what is adsorbed. Each fragment is alone in its cell on a clean face, where a film that grows is crowded and rough. Energies are electronic, with no zero-point energy unless they say so. Against 9 binding energies of H, O and small molecules on Ru, Rh and Ir, derived from measurements, the mean absolute error was 0.33 eV (29% of the mean size) in rev-vdW-DF2, 0.49 (43%) in r²SCAN+rVV10, 0.33 (29%) in optB88-vdW and 0.29 (25%) in RPBE. In rev-vdW-DF2, all of them were too strong. RPBE's error is mostly that of NH₃ and two alkanes, which it binds too weakly or not at all. In rev-vdW-DF2, 7 differences between them of over 0.2 eV (0.61 on average) were 25% off, and 100% had the right sign. So rev-vdW-DF2 missed our pass mark (0.2 eV and 25%, with differences under 50% off and 85% right in sign). Trends between faces are barely tested. No measured case had a halogen, a precursor or a large ligand, or was on Mo or a compound. In all 26 whole reactions that were checked against tabulated enthalpies (of metal halides, carbonyls and RuO₄), all four methods put the way from the gaseous precursor to the film too far uphill, by a mean 1.6 to 1.9 eV a molecule (47% to 57% of the mean size). Their spread doesn't show this error, and how it's shared among the steps is unknown."], "members": [{"member": "CsCl-type RuSi(110)", "rev-vdW-DF2": 0.66, "r²SCAN+rVV10": 0.72, "optB88-vdW": 0.65, "RPBE": 0.24}, {"member": "Ru(0001)", "rev-vdW-DF2": 0.28, "r²SCAN+rVV10": 0.23, "optB88-vdW": 0.29, "RPBE": 0.23}, {"member": "Ru(10-11)", "rev-vdW-DF2": 0.04, "r²SCAN+rVV10": 0.09, "optB88-vdW": 0.02, "RPBE": -0.12}, {"member": "Ru(10-15)", "rev-vdW-DF2": -0.17, "r²SCAN+rVV10": -0.23, "optB88-vdW": -0.09, "RPBE": 0.1}, {"member": "RuAl(100)", "rev-vdW-DF2": 2.31, "r²SCAN+rVV10": 2.41, "optB88-vdW": 2.26, "RPBE": 2.03}, {"member": "RuAl(110)", "rev-vdW-DF2": -0.11, "r²SCAN+rVV10": -0.06, "optB88-vdW": -0.19, "RPBE": -0.9}], "agreement": {"margin": 0.05, "all methods but RPBE": {"on_each_member's_sign": {"agree": 5, "disagree": 0, "too_close_to_tell": 1}, "on_each_pair's_order": {"agree": 14, "disagree": 1}}, "all methods": {"on_each_member's_sign": {"agree": 4, "disagree": 2}, "on_each_pair's_order": {"agree": 12, "disagree": 2, "too_close_to_tell": 1}}, "r²SCAN+rVV10 against rev-vdW-DF2": {"on_each_member's_sign": {"agree": 5, "disagree": 0, "too_close_to_tell": 1}, "on_each_pair's_order": {"agree": 15, "disagree": 0}, "mean_difference": 0.025, "mean_absolute_difference_as_percent_of_the_mean_size": 10.4, "mean_absolute_difference_in_changes_between_members_as_percent_of_their_mean_size": 7.6}, "optB88-vdW against rev-vdW-DF2": {"on_each_member's_sign": {"agree": 5, "disagree": 0, "too_close_to_tell": 1}, "on_each_pair's_order": {"agree": 14, "disagree": 1}, "mean_difference": -0.0117, "mean_absolute_difference_as_percent_of_the_mean_size": 7.0, "mean_absolute_difference_in_changes_between_members_as_percent_of_their_mean_size": 6.6}, "RPBE against rev-vdW-DF2": {"on_each_member's_sign": {"agree": 4, "disagree": 1, "too_close_to_tell": 1}, "on_each_pair's_order": {"agree": 12, "disagree": 2, "too_close_to_tell": 1}, "mean_difference": -0.238, "mean_absolute_difference_as_percent_of_the_mean_size": 55.2, "mean_absolute_difference_in_changes_between_members_as_percent_of_their_mean_size": 43.7}}}, {"quantity": "the barrier, as the rise from the reactants to the highest of them, the top and the products, in eV", "methods_and_checks": ["Plane-wave PAW DFT. rev-vdW-DF2 made the structures and vibrations, from starts that learned potentials proposed, and r²SCAN+rVV10, optB88-vdW and RPBE are single points on those structures. optB88-vdW is close kin to rev-vdW-DF2, so their agreement shows little, and RPBE has no dispersion, so it binds large fragments too weakly. A star marks what is adsorbed. Each fragment is alone in its cell on a clean face, where a film that grows is crowded and rough. Energies are electronic, with no zero-point energy unless they say so. Against 15 barriers of small molecules on Ru, Rh, Ir and NiAl, derived from measurements (three are those of functionals that match molecular beams, one of them RPBE), the mean absolute error was 0.41 eV (46% of the mean size) in rev-vdW-DF2, 0.50 (55%) in r²SCAN+rVV10, 0.35 (39%) in optB88-vdW and 0.16 (18%) in RPBE. On average rev-vdW-DF2 put the 7 from the gas 0.56 eV (77%) too low, the 5 splittings on the surface 0.29 eV (31%) too low and the 3 recombinations 0.28 eV (22%) too high. In rev-vdW-DF2, 29 differences between them of over 0.2 eV (0.87 on average) were 58% off, and 86% had the right sign. So rev-vdW-DF2 missed our pass mark (0.2 eV and 25%, with differences under 50% off and 85% right in sign). RPBE met it. Trends between faces are barely tested. No measured case had a halogen, a precursor or a large ligand, or was on Mo or a silicide. In all 26 whole reactions that were checked against tabulated enthalpies (of metal halides, carbonyls and RuO₄), all four methods put the way from the gaseous precursor to the film too far uphill, by a mean 1.6 to 1.9 eV a molecule (47% to 57% of the mean size). Their spread doesn't show this error, and how it's shared among the steps is unknown."], "members": [{"member": "CsCl-type RuSi(110)", "rev-vdW-DF2": 0.91, "r²SCAN+rVV10": 0.99, "optB88-vdW": 0.95, "RPBE": 1.06}, {"member": "Ru(0001)", "rev-vdW-DF2": 0.29, "r²SCAN+rVV10": 0.25, "optB88-vdW": 0.33, "RPBE": 0.37}, {"member": "Ru(10-11)", "rev-vdW-DF2": 0.5, "r²SCAN+rVV10": 0.58, "optB88-vdW": 0.41, "RPBE": 0.34}, {"member": "Ru(10-15)", "rev-vdW-DF2": 0.15, "r²SCAN+rVV10": 0.21, "optB88-vdW": 0.1, "RPBE": 0.1}, {"member": "RuAl(100)", "rev-vdW-DF2": 2.32, "r²SCAN+rVV10": 2.41, "optB88-vdW": 2.26, "RPBE": 2.12}, {"member": "RuAl(110)", "rev-vdW-DF2": 0.6, "r²SCAN+rVV10": 0.56, "optB88-vdW": 0.55, "RPBE": 0.55}], "agreement": {"margin": 0.05, "all methods but RPBE": {"on_each_member's_sign": {"agree": 6, "disagree": 0}, "on_each_pair's_order": {"agree": 13, "disagree": 0, "too_close_to_tell": 2}}, "all methods": {"on_each_member's_sign": {"agree": 6, "disagree": 0}, "on_each_pair's_order": {"agree": 12, "disagree": 0, "too_close_to_tell": 3}}, "r²SCAN+rVV10 against rev-vdW-DF2": {"on_each_member's_sign": {"agree": 6, "disagree": 0}, "on_each_pair's_order": {"agree": 13, "disagree": 0, "too_close_to_tell": 2}, "mean_difference": 0.0383, "mean_absolute_difference_as_percent_of_the_mean_size": 8.2, "mean_absolute_difference_in_changes_between_members_as_percent_of_their_mean_size": 8.0}, "optB88-vdW against rev-vdW-DF2": {"on_each_member's_sign": {"agree": 6, "disagree": 0}, "on_each_pair's_order": {"agree": 15, "disagree": 0}, "mean_difference": -0.0283, "mean_absolute_difference_as_percent_of_the_mean_size": 6.9, "mean_absolute_difference_in_changes_between_members_as_percent_of_their_mean_size": 7.4}, "RPBE against rev-vdW-DF2": {"on_each_member's_sign": {"agree": 6, "disagree": 0}, "on_each_pair's_order": {"agree": 14, "disagree": 0, "too_close_to_tell": 1}, "mean_difference": -0.0383, "mean_absolute_difference_as_percent_of_the_mean_size": 14.5, "mean_absolute_difference_in_changes_between_members_as_percent_of_their_mean_size": 19.3}}}]}